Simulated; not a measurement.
{"formula": "K2YAcTe4", "space_group": "P2/m", "property": "relaxed structure and formation energy", "method": {"name": "r²SCAN+rVV10", "program": "dft", "known_error": "On compounds with a large volume per atom in our tests, it missed measured formation enthalpies by 0.06 eV per atom and volumes by 1.7% on average."}, "notes": ["A learned potential took the relaxation's first steps, and DFT finished it. No distortion of lower symmetry was looked for, except any that an order of spins or orbitals brings, so the crystal may be unstable against one.", "The values with spin–orbit coupling rest on a further run, with no atom moved. All the others leave it out.", "The hull is built from a list of measured and predicted phases of these elements, in the same method. Most of those were relaxed by a learned potential and then loosely by DFT, which in a few left the potential's cell as it was.", "In our tests the cohesive energies of 22 transition metals missed by 0.4 eV per atom on average, and a compound carries its elements' errors in proportion.", "A label such as K1 counts that element's sites, in the structure's order.", "The formation energy is relative to bcc K, hcp Y (ferromagnetic in r²SCAN+rVV10, unlike the real metal; the moments lower that metal by about 40 meV per Y atom), fcc Ac and trigonal Te.", "Our list of phases has no other structure of this formula, so none was compared.", "Actinium has no stable isotope, so this crystal is radioactive.", "The gap in r²SCAN+rVV10 is typically 20 to 30% too narrow, by our tests.", "With spin–orbit coupling a gap in r²SCAN+rVV10 is usually too narrow, so it needn't be nearer the real one than the gap without."], "structure": {"cell": {"a": 8.061, "b": 4.641, "c": 8.542, "beta": 108.22}, "sites": [["K", "1a", 0, 0, 0], ["K", "1e", 0.5, 0.5, 0], ["Y", "1f", 0, 0.5, 0.5], ["Ac", "1g", 0.5, 0, 0.5], ["Te", "2m", 0.2226, 0, 0.7146], ["Te", "2n", 0.2417, 0.5, 0.2765]], "relaxed_in": "r²SCAN+rVV10", "before_relaxation": {"source": "a calculated one from the Alexandria database", "space_group": "P2/m", "cell": {"a": 8.111, "b": 4.676, "c": 8.694, "beta": 108.04}, "sites": [["K", "1a", 0, 0, 0], ["K", "1e", 0.5, 0.5, 0], ["Y", "1f", 0, 0.5, 0.5], ["Ac", "1g", 0.5, 0, 0.5], ["Te", "2m", 0.2214, 0, 0.7108], ["Te", "2n", 0.2433, 0.5, 0.2807]]}}, "values": {"formation_energy_eV_per_atom": -1.695, "energy_above_hull_meV_per_atom": 18, "cohesive_energy_eV_per_atom": 4.2, "band_gap_eV": 1.82, "gap_is_direct": false, "least_direct_gap_eV": 1.84, "density_g_per_cm3": 4.95, "volume_Å3_per_atom": 37.94, "magnetic_order": "none", "formation_energy_with_spin_orbit_eV_per_atom": -1.687, "band_gap_with_spin_orbit_eV": 1.55, "least_direct_gap_with_spin_orbit_eV": 1.57, "dimensions_of_bonding": 3, "is_polar": false, "nearest_neighbours_Å": {"Y–Te": 3.13, "Ac–Te": 3.3, "K–Te": 3.45}, "neighbours": {"K1": "6 Te at 3.45 Å [KTe₆ octahedron, angles 80 to 100°]", "K2": "6 Te (4 at 3.59 and 2 at 3.60 Å) [KTe₆ octahedron, angles 80 to 100°]", "Y": "6 Te (2 at 3.13 and 4 at 3.15 Å) [YTe₆ octahedron, angles 85 to 95°]", "Ac": "6 Te (4 at 3.30 and 2 at 3.31 Å) [AcTe₆ octahedron, angles 85 to 95°]", "Te1": "2 Y at 3.15 Å, 1 Ac at 3.31 Å and 3 K (1 at 3.45 and 2 at 3.59 Å)", "Te2": "1 Y at 3.13 Å, 2 Ac at 3.30 Å and 3 K (2 at 3.45 and 1 at 3.60 Å)"}, "lowest_mixture_of_other_formulas": [{"formula": "KAcTe2", "space_group": "R-3m", "share_of_atoms": 0.5, "formation_energy_eV_per_atom": -1.76, "structure_is_by_analogy": true}, {"formula": "KYTe2", "space_group": "R-3m", "share_of_atoms": 0.5, "formation_energy_eV_per_atom": -1.666, "structure_is_from": "the Materials Project"}], "energy_above_that_mixture_meV_per_atom": 18}, "notes_on_the_results": {"notes": ["Through its 6 Te, Y shares edges with 2 Y and 4 Ac. Through its 6 Te, Ac shares edges with 4 Y and 2 Ac. That count leaves out K.", "No moments survive from a start with parallel spins.", "The band gap is indirect, from Γ to the zone-boundary point k = (0.5, 0.5, −0.5). The least direct gap lies at Γ. Here k is in the reciprocal axes of the conventional cell."]}, "run_times": {"relaxation_and_ground_state": ["The learned potential PET-MAD, first guess at the structure, which DFT may not use (8 atoms): 12 s on 4 vCPUs (AMD EPYC).", "r²SCAN+rVV10 single point, 2 runs (8 atoms): 34 s (24 k-points) and 69 s (32 k-points, spin-polarised) on 4 vCPUs (Intel Xeon).", "r²SCAN+rVV10 relaxation (8 atoms, 32 k-points, 8 steps): 3.7 min on 4 vCPUs (Intel Xeon).", "r²SCAN+rVV10 relaxation (8 atoms, 140 k-points, 2 steps): 37 s on 16 vCPUs (Intel Xeon).", "r²SCAN+rVV10 single point with band energies (8 atoms, 32 k-points, bands at 88 k-points): 9 s on 16 vCPUs (AMD EPYC).", "r²SCAN+rVV10 single point with band energies (8 atoms, 32 k-points, bands at 19 k-points): 47 s on 4 vCPUs (Intel Xeon).", "r²SCAN+rVV10+SOC single point with band energies, 2 runs (8 atoms, 24 k-points): 63 s (bands at 13 k-points) and 2.4 min (with a search for the band edges over many further k-points) on 16 vCPUs.", "Together these used 92 vCPU-minutes."]}}